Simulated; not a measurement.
{"formula": "Ag3RhBr2F6", "space_group": "C2/m", "property": "magnetic ground state among collinear orders", "method": {"name": "r²SCAN", "program": "dft", "known_error": "On oxides and halides that come out as metals without a U in our tests, it told rightly whether a magnet has a net moment or is an antiferromagnet in 25 of 44, and gave moments to 32 of 38 that have no magnetic order. Its competing phases and elements may have used any of our builds. Put on one zero, their energies agreed within 0.13 meV per atom in nine of ten, but about one magnetic run in fifty ended in another state."}, "notes": ["The moments are spins alone, and a site's is that within a sphere whose radius is about 0.4 of its atom's shortest bond. That holds only a third to three quarters of a 4d or 5d ion's spin.", "A label such as Ag1 counts that element's sites, in the structure's order.", "Without a U, r²SCAN can turn an insulating oxide or halide with moments into a metal.", "r²SCAN can give a metal moments that are too large, or that the real one lacks, and can choose the wrong order."], "caution": "Some of these results are doubtful; see the notes after them.", "values": {"magnetic_order": "ferromagnetic", "kind_of_order_is_decided_in_this_method": true, "net_moment_μB_per_formula_unit": 1.62, "magnetisation_T": 0.092, "site_moments_μB": {"Ag1": 0.12, "Ag2": 0.13, "Rh": 0.48, "Br": 0.11, "F1": 0.08, "F2": 0.05}, "spin_polarisation_at_fermi_level_percent": -37, "list_of_orders": [{"order": "parallel spins", "energy_meV_per_magnetic_atom": 0}, {"order": "spins opposed in none of the Rh–Rh pairs at 4.99 Å, all at 6.44 Å and half at 7.19 Å", "energy_meV_per_magnetic_atom": 7.5}, {"order": "spins opposed in half of the Rh–Rh pairs at 4.99 Å, all at 6.44 Å and half at 7.19 Å", "energy_meV_per_magnetic_atom": 11.3}, {"order": "spins opposed in none of the Rh–Rh pairs at 4.99 Å, none at 6.44 Å and all at 7.19 Å", "energy_meV_per_magnetic_atom": 12.9}, {"order": "spins opposed in all of the Rh–Rh pairs at 4.99 Å, all at 6.44 Å and half at 7.19 Å", "energy_meV_per_magnetic_atom": 13.4}]}, "structure": {"cell": {"a": 12.86, "b": 6.44, "c": 4.987, "beta": 91.95}, "sites": [["Ag", "2a", 0, 0, 0], ["Ag", "4f", 0.25, 0.25, 0.5], ["Rh", "2d", 0, 0.5, 0.5], ["Br", "4i", 0.1923, 0, 0.8658], ["F", "4i", 0.3769, 0, 0.2788], ["F", "8j", 0.0671, 0.2832, 0.2992]], "relaxed_in": "r²SCAN", "starting_structure": "a calculated one from the Alexandria database"}, "ground_state": {"method": "r²SCAN", "program": "dft", "energy_above_hull_meV_per_atom": 0}, "notes_on_the_results": {"notes": ["By their coarse meshes of k-points, the list's energies can be several meV off.", "The polarisation is averaged over about 0.1 eV, and is negative since it favours the minority spin.", "This is the lowest state found from 14 collinear starts. The list's distances and energies, per Rh, are from rougher runs with fewer k-points, on the structure relaxed from parallel spins. With the two compared states relaxed and with the full k-points, the best other state lies 4.1 meV per Rh higher. The list leaves out further states, from +13.9 up.", "The ground state leaves out spin–orbit coupling, which is strong on Rh, and can change or remove the moments, and with them the order and any gap."]}}